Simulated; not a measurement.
{"material": "amorphous SiO₂/largely crystalline HfO₂ with an oxide layer of 75% La and 25% Nb", "family": "dipole layers between amorphous silica and largely crystalline hafnia", "design": {"dopant": "Nb", "codopant": "La", "share": 75}, "added_cations_1e14_per_cm2": {"La": 5.44, "Nb": 1.81}, "method": "Learned potentials made this structure. NEP89 quenched the two films, and PET-MAD relaxed them, and then, with every mass set to 25 u, melted the middle of the stack at 5000 K, held it at 3200 K for 4.5 ps, cooled it to 1400 K in 9 ps and then to 100 K, and relaxed it. r²SCAN at 500 eV (PAW, Γ point, dipole correction) then relaxed it for up to 12 steps, towards 0.12 eV/Å. Atoms tagged 0 stayed where the potentials put them, and those tagged 2 moved as one body. The undoped stacks' and crystalline oxides' values were calculated beforehand in the DFT code, with the same PAW files. A threshold shift is the vacuum step of a blank, which is the same stack with a layer of HfO₂, less this stack's.", "check_against_measurements": "This method missed its check: for six elements, differences between mean shifts were 0.32 V off, where 0.25 was allowed and predicting no change gives 0.44. That supports a large change's direction, and not its size. The other quantities are unchecked. No measured shift was compared for Nb.", "limits": "There is no silicon channel, gate metal or fixed charge, and the layer was put at the interface by hand. The potentials have no explicit long-range electrostatics. PET-MAD's energies favour large dipoles more than r²SCAN's do, so it probably exaggerates differences between layers. The slab's free faces can set its gap. The melt's height is fixed by an assumed volume for each oxide, which the added thickness mostly repeats.", "note": "This is one small glass. Its step scatters from glass to glass by 0.6 to 1.2 V, depending on the layer, so only the mean of many is a prediction. A state's shares are as the DFT code divides it among the atoms, and another division would give other shares.", "zero_of_the_shifts": "The blank only adds HfO₂ to HfO₂, which should shift nothing, yet its vacuum step lies 0.26 ± 0.05 V from that of the stack with no layer, for an unknown cause. So the zero of these shifts is unsure by about that much, and those from the blank were mostly more negative than the measured ones.", "threshold_shift_of_all_cells_V": {"mean": -0.548, "standard_error": 0.065, "cells": 128, "mean_from_the_stack_with_no_layer": -0.283}, "r2SCAN": {"vacuum_step_hafnia_less_silica_eV": -1.398, "slab_gap_eV": 3.971, "highest_filled_state_shares": {"O": 0.95, "Si": 0.04, "Hf": 0.0, "Nb": 0.0, "La": 0.01}, "lowest_empty_state_shares": {"O": 0.36, "Si": 0.0, "Hf": 0.11, "Nb": 0.46, "La": 0.06}, "threshold_shift_V": 0.851, "largest_force_left_eV_per_angstrom": 0.26, "dopants": {"La": {"effective_coordination_number": 5.58, "oxygen_bond_angstrom": 2.462, "share_of_its_oxygens_on_Si": 0.5, "share_of_its_oxygens_on_Hf": 0.46}, "Nb": {"effective_coordination_number": 4.34, "oxygen_bond_angstrom": 1.906, "share_of_its_oxygens_on_Si": 0.1, "share_of_its_oxygens_on_Hf": 0.6}}, "Si_O_Si_bridges": 41, "oxygens_on_one_Si": 14, "O_O_bonds": 0}, "structure_from_the_learned_potentials": {"cell_angstrom": [10.5, 10.5, 30.0], "elements": "O O Si Si O O O O O Si O O O Si Si Si O O Si O Si O O Si O Si O Si O O O O O O O Si Si O Si O Si Si Si O O O Si Si O Si O O O O Si O O Si O O O O O O Si O O O O O Si O Hf O O O O Hf Hf Hf O O O O O Hf O Hf O Hf O O O O Hf Hf O O Hf O O O Hf Hf Hf O O O O Hf O O Hf O O Hf Hf O O O O O O O O Hf O Hf O O O O Hf O O O Hf Hf O Hf O O Hf O O O Nb O La La La O O O O O La O O O O La Nb O La O", "tags": "0101110001010011111010110011101101100000001000010100000110111011010100112212122211112121211122221212111212221122211211221221111211121221222112121111111111111111111111", "positions_angstrom": [[4.548, 9.423, 6.457], [9.714, 3.554, 9.595], [1.286, 8.733, 9.066], [2.367, 2.031, 9.487], [1.116, 4.29, 16.916], [0.824, 7.884, 14.625], [8.358, 1.677, 8.627], [8.595, 7.397, 7.92], [8.01, 4.345, 7.732], [4.357, 6.197, 10.427], [7.079, 8.586, 5.967], [2.452, 1.198, 10.86], [4.397, 6.359, 8.844], [4.321, 5.8, 7.347], [5.724, 8.204, 12.369], [10.468, 9.217, 14.262], [8.898, 8.278, 10.472], [8.512, 1.398, 11.676], [8.837, 4.363, 10.693], [0.946, 1.65, 8.609], [9.369, 7.192, 9.347], [2.76, 8.645, 8.378], [6.302, 1.326, 10.05], [5.426, 0.466, 13.234], [8.089, 6.135, 5.741], [7.242, 4.876, 6.388], [7.321, 8.288, 12.574], [7.093, 2.043, 11.291], [5.013, 7.626, 13.659], [6.336, 0.711, 5.485], [5.279, 7.359, 11.047], [2.78, 6.127, 10.97], [6.229, 2.314, 7.524], [6.511, 10.456, 14.315], [7.739, 4.866, 14.039], [0.662, 1.818, 6.998], [0.393, 9.435, 6.391], [3.767, 2.085, 8.459], [6.037, 2.273, 5.927], [2.039, 2.406, 6.422], [8.977, 3.139, 8.196], [6.831, 1.205, 8.525], [2.971, 3.89, 14.143], [0.237, 0.528, 6.092], [6.647, 10.227, 7.904], [4.456, 2.57, 5.786], [3.451, 2.866, 7.042], [8.849, 8.087, 12.077], [1.895, 8.942, 5.95], [2.942, 4.467, 11.131], [9.952, 2.892, 6.913], [6.951, 3.549, 5.415], [3.434, 4.455, 7.324], [9.718, 8.455, 5.798], [8.378, 7.651, 6.333], [4.586, 4.625, 10.902], [2.196, 3.605, 9.989], [3.227, 8.516, 6.804], [1.94, 2.76, 14.741], [2.503, 3.876, 12.558], [9.173, 9.385, 15.195], [3.613, 6.975, 6.477], [6.061, 1.816, 12.561], [7.39, 3.635, 10.91], [6.135, 9.835, 6.407], [8.788, 5.843, 10.071], [0.512, 7.299, 9.243], [9.853, 9.189, 12.71], [0.296, 9.447, 8.004], [5.799, 5.492, 6.781], [9.18, 5.227, 13.462], [1.394, 9.328, 10.522], [1.465, 0.244, 23.055], [5.3, 8.998, 22.576], [3.926, 9.62, 18.618], [0.096, 0.248, 24.528], [1.856, 3.757, 20.941], [9.302, 1.994, 24.155], [1.464, 7.244, 23.054], [9.302, 8.992, 24.158], [7.55, 5.451, 18.68], [2.063, 5.486, 18.995], [4.37, 4.024, 20.373], [5.009, 1.59, 16.928], [5.345, 7.247, 24.534], [1.202, 6.278, 15.772], [8.156, 0.244, 24.583], [8.305, 5.464, 16.855], [2.576, 1.994, 22.771], [8.355, 5.598, 20.497], [4.499, 3.565, 14.461], [6.668, 4.228, 16.427], [0.097, 7.247, 24.528], [8.156, 3.745, 24.582], [4.049, 8.993, 24.159], [6.713, 7.244, 23.06], [2.597, 2.396, 18.784], [0.049, 5.5, 22.571], [0.539, 6.925, 19.074], [7.824, 1.994, 22.772], [5.278, 8.797, 16.56], [4.976, 1.325, 19.807], [8.296, 2.033, 20.333], [1.464, 3.744, 23.054], [2.723, 9.02, 20.199], [8.156, 7.243, 24.585], [5.345, 0.246, 24.532], [7.825, 5.495, 22.771], [5.206, 9.76, 12.088], [3.363, 2.092, 20.589], [7.827, 8.994, 22.772], [5.345, 3.746, 24.534], [4.048, 5.494, 24.16], [0.747, 1.496, 16.76], [4.006, 7.268, 19.694], [4.049, 1.993, 24.161], [5.787, 0.235, 18.308], [10.101, 5.086, 19.693], [0.05, 8.999, 22.571], [5.298, 5.499, 22.577], [6.977, 7.115, 21.004], [0.096, 3.746, 24.526], [2.904, 3.745, 24.582], [4.932, 6.026, 17.362], [10.048, 2.32, 19.58], [7.864, 8.793, 20.443], [7.211, 1.935, 18.704], [6.714, 0.243, 23.06], [2.305, 0.33, 20.943], [9.342, 7.532, 20.012], [9.084, 3.508, 16.74], [2.904, 0.244, 24.583], [7.225, 9.09, 15.67], [0.049, 1.999, 22.569], [2.578, 8.995, 22.768], [7.672, 0.232, 20.976], [9.301, 5.494, 24.156], [6.713, 3.745, 23.06], [5.298, 2.0, 22.576], [3.173, 5.58, 20.628], [10.187, 6.548, 17.223], [2.903, 7.244, 24.581], [0.975, 3.588, 19.002], [2.577, 5.495, 22.77], [6.751, 9.046, 18.928], [2.718, 5.382, 14.753], [4.223, 7.677, 17.704], [7.448, 7.036, 15.951], [5.622, 3.691, 18.475], [0.02, 1.744, 12.419], [2.991, 0.967, 16.09], [7.44, 3.791, 20.891], [1.751, 7.21, 20.968], [7.34, 0.133, 16.836], [9.559, 2.249, 14.409], [9.623, 4.241, 12.147], [2.641, 9.731, 12.235], [10.291, 5.108, 14.662], [1.062, 10.433, 14.005], [2.591, 7.413, 16.85], [1.286, 8.766, 18.958], [5.506, 5.671, 14.914], [0.183, 2.94, 15.855], [3.947, 0.613, 13.857], [7.316, 2.16, 15.564], [9.302, 6.674, 12.718]]}, "structure_after_r2SCAN": {"cell_angstrom": [10.5, 10.5, 30.0], "elements": "O O Si Si O O O O O Si O O O Si Si Si O O Si O Si O O Si O Si O Si O O O O O O O Si Si O Si O Si Si Si O O O Si Si O Si O O O O Si O O Si O O O O O O Si O O O O O Si O Hf O O O O Hf Hf Hf O O O O O Hf O Hf O Hf O O O O Hf Hf O O Hf O O O Hf Hf Hf O O O O Hf O O Hf O O Hf Hf O O O O O O O O Hf O Hf O O O O Hf O O O Hf Hf O Hf O O Hf O O O Nb O La La La O O O O O La O O O O La Nb O La O", "tags": "0101110001010011111010110011101101100000001000010100000110111011010100112212122211112121211122221212111212221122211211221221111211121221222112121111111111111111111111", "positions_angstrom": [[4.548, 9.423, 6.457], [9.692, 3.633, 9.582], [1.286, 8.733, 9.066], [2.376, 2.072, 9.489], [1.161, 4.998, 16.695], [0.905, 8.371, 14.23], [8.358, 1.677, 8.627], [8.595, 7.397, 7.92], [8.01, 4.345, 7.732], [4.301, 6.371, 10.408], [7.079, 8.586, 5.967], [2.373, 1.289, 10.884], [4.397, 6.359, 8.844], [4.321, 5.8, 7.347], [5.615, 8.518, 12.126], [10.418, 9.663, 14.071], [8.894, 8.492, 10.352], [8.547, 1.621, 11.609], [8.796, 4.513, 10.619], [0.946, 1.65, 8.609], [9.366, 7.298, 9.339], [2.76, 8.645, 8.378], [6.305, 1.42, 10.041], [5.494, 0.661, 13.202], [8.089, 6.135, 5.741], [7.242, 4.876, 6.388], [7.176, 8.264, 12.385], [7.105, 2.2, 11.245], [4.628, 8.056, 13.292], [6.336, 0.711, 5.485], [5.141, 7.671, 10.823], [2.718, 6.244, 10.895], [6.229, 2.314, 7.524], [6.676, 10.539, 14.1], [7.905, 5.274, 13.896], [0.662, 1.818, 6.998], [0.393, 9.435, 6.391], [3.767, 2.085, 8.459], [6.037, 2.273, 5.927], [2.039, 2.406, 6.422], [8.977, 3.139, 8.196], [6.831, 1.205, 8.525], [3.215, 4.349, 14.095], [0.237, 0.528, 6.092], [6.647, 10.227, 7.904], [4.456, 2.57, 5.786], [3.451, 2.866, 7.042], [8.752, 8.349, 11.962], [1.895, 8.942, 5.95], [2.972, 4.604, 11.111], [9.952, 2.892, 6.913], [6.951, 3.549, 5.415], [3.434, 4.455, 7.324], [9.718, 8.455, 5.798], [8.378, 7.651, 6.333], [4.615, 4.836, 10.959], [2.247, 3.663, 10.002], [3.227, 8.516, 6.804], [2.267, 3.304, 14.916], [2.58, 4.086, 12.578], [9.401, 9.904, 15.28], [3.613, 6.975, 6.477], [6.12, 2.065, 12.578], [7.355, 3.794, 10.856], [6.135, 9.835, 6.407], [8.698, 5.985, 10.028], [0.512, 7.299, 9.243], [9.514, 9.562, 12.693], [0.296, 9.447, 8.004], [5.799, 5.492, 6.781], [9.337, 5.58, 13.259], [1.453, 9.309, 10.537], [1.553, 1.206, 22.705], [5.388, 9.96, 22.226], [4.169, 10.451, 18.241], [0.184, 1.21, 24.178], [1.968, 4.7, 20.632], [9.39, 2.956, 23.806], [1.552, 8.206, 22.704], [9.39, 9.954, 23.808], [7.719, 6.315, 18.392], [2.21, 6.398, 18.663], [4.472, 4.93, 20.141], [5.102, 2.433, 16.812], [5.433, 8.209, 24.184], [1.351, 6.816, 15.481], [8.245, 1.206, 24.234], [8.493, 6.143, 16.584], [2.665, 2.956, 22.422], [8.523, 6.534, 20.171], [4.805, 4.199, 14.27], [6.787, 5.011, 16.224], [0.185, 8.209, 24.179], [8.244, 4.706, 24.232], [4.137, 9.955, 23.809], [6.801, 8.206, 22.71], [2.734, 3.26, 18.5], [0.137, 6.462, 22.221], [0.701, 7.829, 18.668], [7.913, 2.956, 22.422], [5.412, 9.188, 16.198], [5.092, 2.202, 19.591], [8.455, 2.964, 20.107], [1.552, 4.706, 22.705], [2.898, 9.924, 19.864], [8.244, 8.205, 24.235], [5.433, 1.208, 24.183], [7.914, 6.457, 22.421], [5.264, 10.111, 11.909], [3.49, 3.008, 20.315], [7.915, 9.955, 22.422], [5.433, 4.708, 24.184], [4.137, 6.456, 23.81], [0.764, 2.106, 16.69], [4.162, 8.166, 19.435], [4.138, 2.955, 23.811], [6.089, 1.242, 18.104], [10.263, 6.02, 19.369], [0.138, 9.96, 22.222], [5.387, 6.461, 22.227], [7.135, 8.091, 20.63], [0.184, 4.707, 24.177], [2.992, 4.707, 24.232], [4.897, 6.674, 17.176], [10.179, 3.232, 19.312], [8.056, 9.706, 20.031], [7.383, 2.848, 18.494], [6.802, 1.205, 22.711], [2.416, 1.233, 20.607], [9.545, 8.468, 19.673], [9.173, 4.178, 16.427], [2.993, 1.206, 24.233], [7.441, 9.772, 15.768], [0.137, 2.961, 22.22], [2.666, 9.956, 22.418], [7.704, 1.13, 20.585], [9.389, 6.456, 23.807], [6.801, 4.706, 22.71], [5.386, 2.961, 22.226], [3.284, 6.494, 20.323], [10.34, 7.304, 16.881], [2.992, 8.206, 24.232], [1.102, 4.478, 18.704], [2.665, 6.456, 22.42], [7.19, 9.919, 18.316], [2.914, 5.892, 14.567], [4.263, 8.386, 17.406], [7.614, 7.659, 15.664], [5.733, 4.568, 18.235], [0.148, 2.044, 12.134], [3.059, 1.52, 16.314], [7.596, 4.736, 20.588], [1.879, 8.168, 20.622], [7.349, 1.146, 16.438], [9.779, 2.77, 14.192], [9.675, 4.508, 12.009], [2.67, 9.747, 12.34], [10.508, 5.554, 14.398], [0.967, 10.862, 13.652], [2.643, 8.131, 16.5], [1.534, 9.667, 18.548], [5.589, 6.464, 14.786], [0.268, 3.484, 15.647], [4.07, 0.823, 13.914], [7.246, 3.045, 15.049], [9.435, 7.007, 12.518]]}, "run_times": ["melt and quench of 2 cells with the learned potential PET-MAD, 64 runs (166 atoms): 2,450 to 6,468 s each on 4 vCPUs (AMD EPYC, Intel Xeon).", "r²SCAN relaxation, 128 runs (166 atoms): 124 to 1,191 s each on 16 vCPUs (AMD EPYC, Intel Xeon).", "HSE06 single point, 4 runs (166 atoms): 526 to 824 s each on 16 vCPUs (AMD EPYC, Intel Xeon)."]}